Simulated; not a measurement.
{"formula": "TlMnF3", "space_group": "Pm-3m", "property": "lattice thermal conductivity", "of": {"temperature_K": 300}, "method": {"name": "the phonons' Boltzmann equation with three-phonon, four-phonon and isotope scattering but none by spins, and wave-like tunnelling between branches, on forces from r²SCAN+U", "program": "The DFT code, phono3py 4.13 and FourPhonon 1.3, with our own scripts for the force constants", "known_error": "In our tests near 300 K, some in PBEsol, crystals that were too anharmonic for this method or had imaginary modes came out at 0.3 to 4 times the measured value."}, "notes": ["The crystal is taken as perfectly ordered, and any mixing of its elements on one kind of site, as in a solid solution, would usually lower the conductivity, and greatly if their masses differ widely.", "The forces are those of the antiferromagnetic state that was calculated, at 0 K. Heat that the spins carry is left out, and so is their scattering of phonons. That scattering would lower the lattice's part, above all where the spins are disordered. In our test at 300 K, MnF₂, MnO and MnTe, and NiO and Fe₂O₃ with a U, came out at 0.7 to 1.4 times their measured conductivities, but Cr₂O₃ at 3.4 times.", "Wavevectors q are in the reciprocal axes of the conventional cell.", "The vibrations are calculated without spin–orbit coupling, which can shift them with such heavy atoms.", "The remaining notes are on the crystal's structure and ground state.", "In our tests on five chlorides and bromides, the gap in r²SCAN with a U was up to 1.5 eV too narrow. We have tested no fluoride, whose gap may be several eV too narrow.", "With spin–orbit coupling a gap in r²SCAN+U is usually too narrow, so it needn't be nearer the real one than the gap without.", "r²SCAN+U can choose the wrong magnetic order, or give one to a crystal that really has none."], "caution": "Some of these results are doubtful; see the notes after them.", "structure": {"cell": {"a": 4.242}, "sites": [["Tl", "1a", 0, 0, 0], ["Mn", "1b", 0.5, 0.5, 0.5], ["F", "3c", 0, 0.5, 0.5]], "relaxed_in": "r²SCAN+U (U = 1.7 eV on Mn)", "starting_structure": "a calculated one from the Materials Project"}, "values": {"conductivity_W_per_m_K": null}, "ground_state": {"method": "r²SCAN+U", "program": "dft", "energy_above_hull_meV_per_atom": 0, "magnetic_order": "antiferromagnetic"}, "notes_on_the_results": {"notes": ["The conductivity isn't settled, since at 300 K the calculated widths of its phonons are on average 13.3% of their frequencies, and we trust this perturbation theory only up to 8%. Without four-phonon scattering, whose calculated rates are unsure once they are so high, the mean width would be 6.4%. The fitted force constants give no imaginary phonon.", "The solution itself came to 1.29 W/(m K), as a mean over directions. That and the figures below may be far off, and count as no values. In our tests, crystals that were too anharmonic mostly came out at 0.4 to 0.9 times their measured conductivities, but CuI at 4 times. The force constants were fitted to the forces in 46 randomly displaced supercells, with Born charges found by perturbation theory with PBEsol+U, on the crystal as relaxed in that, with a U of 3.9 eV on Mn.", "The heat capacity is 2.51 MJ/(m³ K). In displacements as large as classical thermal motion's, the cubic forces are 23% of the harmonic ones. The strongest bonds set that figure, which says little of a loosely held atom. Over all the modes, most of which carry little heat, the phonons' widths are on average 13.3% of their frequencies, and would be 6.4% without four-phonon scattering. Four-phonon collisions make 37% of the scattering of those that carry the heat.", "Half of the heat is carried by phonons below 165 cm⁻¹, and nine tenths below 269, in a spectrum that reaches 475. Half is carried by free paths of over 1.3 nm, in modes that hold 6.8% of the heat capacity. Half is carried by phonons that are faster than 2.2 km/s, and half by those that live longer than 0.57 ps. These medians follow whichever modes still carry the heat, so more scattering can raise them.", "By frequency, in steps of 50 cm⁻¹ from zero, the shares of the heat are 27, 10, 10, 25, 15, 6 and 3%, with 5% above 350. By branch, counted from the lowest at each wavevector, the first 6 carry 7, 6, 15, 3, 5 and 4%, and the other 9 together 59%.", "These are the 8 modes with the largest shares of the heat on this mesh of 2,197 wavevectors, each with its number of equivalent wavevectors, its frequency, speed and lifetime, and their joint share: branch 3 at q = (1/13, 0, 0), ×6, 24 cm⁻¹, 3.5 km/s, 17 ps, 6.1%; branch 3 at q = (1/13, 1/13, 0), ×12, 32 cm⁻¹, 3.1 km/s, 8.8 ps, 4.1%; branch 1 at q = (1/13, 0, 0), ×6, 11 cm⁻¹, 1.7 km/s, 28 ps, 2.4%; branch 2 at q = (1/13, 0, 0), ×6, 11 cm⁻¹, 1.7 km/s, 28 ps, 2.4%; branch 1 at q = (1/13, 1/13, 0), ×12, 15 cm⁻¹, 1.6 km/s, 15 ps, 1.9%; branch 9 at q = (6/13, 5/13, 3/13), ×48, 175 cm⁻¹, 4.2 km/s, 0.65 ps, 1.4%; branch 10 at q = (6/13, 5/13, 4/13), ×48, 201 cm⁻¹, 4.0 km/s, 0.62 ps, 1.3%; branch 2 at q = (1/13, 1/13, 0), ×12, 18 cm⁻¹, 1.6 km/s, 9.6 ps, 1.3%. The modes nearest Γ also stand for the longer waves that the mesh misses, so their shares, and those of the lowest frequencies, depend on the mesh. The four-phonon rates are sampled at random, so the lifetime and share of a mode that is scattered mostly that way can be far off.", "It would be 52% higher without four-phonon scattering, the same with one isotope of each element, and 1% higher by relaxation times. Tunnelling between modes gives 26% of it, or 0.33 W/(m K), which is left out of the shares of the heat above. Our own correction for the longest sound waves, which phono3py's mesh samples poorly, gives 5% of the conductivity. In grains of 100 nm, whose walls scatter every phonon, it is 1.22 W/(m K), or 95% as much. That includes 0.33 W/(m K) of tunnelling, which was calculated again with the walls' scattering added to the modes' widths. Of the heat in those grains, tunnelling aside, half is carried below 173 cm⁻¹ and nine tenths below 277, and the lowest three branches carry 23%. Tunnelling isn't calculated again for the mean values without four-phonon scattering and with one isotope of each element, but is held at 0.33 W/(m K).", "By the fitted force constants, the lowest optical mode at Γ is 54 cm⁻¹, with 49% of its kinetic energy on F, 34% on Tl and 17% on Mn; and the lowest mode of the waves that double the cell, at M, is 34 cm⁻¹, with 100% of its kinetic energy on Tl. Under 40 cm⁻¹ the fit can be off by tens of cm⁻¹, and can hide a weak instability. A mode can be low because its atoms are heavy, so these shares needn't show which atom is held most loosely.", "At 300 K its phonons are strongly damped. Heat then also shifts their frequencies, which is left out, and can change the value by a third or more.", "A separate calculation of its harmonic spectrum, by frozen waves, found no imaginary mode at its own wavevectors."]}, "run_times": {"this_property": ["Drawing of randomly displaced supercells: 1 s on 4 vCPUs (AMD EPYC).", "r²SCAN+U single point, 34 runs (spin-polarised): from 6 s (50 atoms, 4 k-points) to 52 s (50 atoms, 2×2×2 k-mesh) on 16 vCPUs, summing to 6.3 min.", "r²SCAN+U single point, 16 runs (spin-polarised): from 28 s to 49 s (both of those: 30 atoms, 2×2×2 k-mesh) on 4 vCPUs (Intel Xeon), summing to 9.8 min.", "PBEsol+U single point (10 atoms, 4×4×4 k-mesh, spin-polarised): 9 s on 4 vCPUs (Intel Xeon).", "PBEsol+U relaxation, 2 runs (10 atoms, spin-polarised): 11 s (4×4×4 k-mesh, 4 steps) and 13 s (7×7×7 k-mesh, 2 steps) on 4 vCPUs (Intel Xeon).", "PBEsol+U single point with band energies, 3 runs (10 atoms, 7×7×7 k-mesh, spin-polarised): from 14 s (bands at 21 k-points) to 22 s (bands at 34 k-points) on 4 vCPUs (Intel Xeon), summing to 52 s.", "PBEsol+U DFPT permittivity and Born charges with their ground state (10 atoms, 4×4×4 k-mesh, further k-points of its own for the field's response, spin-polarised): 34 s on 4 vCPUs (Intel Xeon).", "phono3py and FourPhonon, phonon Boltzmann transport with three-phonon scattering and randomly sampled four-phonon processes, after a fit of force constants to given forces (5 atoms, 2,197 three-phonon q-points): 74 s on 16 vCPUs (Intel Xeon).", "Together these used 2.8 vCPU-hours."]}}